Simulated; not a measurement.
{"formula": "Ti2Pt9Zn", "space_group": "P4/mmm", "property": "plasma frequency and Fermi velocity", "method": {"name": "r²SCAN", "program": "The DFT code and BoltzTraP2 26.3.1", "known_error": "In our tests on 28 metals, its plasma frequencies missed the measured ones by 13% in the median and were mostly too high, most of all in the magnets Fe and FeSn, at 1.7 and 2.6 times the measured."}, "notes": ["BoltzTraP2 interpolated the bands from 760 irreducible k-points. The sums over the Fermi surface are at 300 K, without spin–orbit coupling. The plasma frequency is Drude's, unscreened. All electrons are taken to have one mean free path λ, which isn't calculated. Correlations that make electrons heavier are left out."], "structure": {"cell": {"a": 3.914, "c": 11.699}, "sites": [["Ti", "2g", 0, 0, 0.3272], ["Pt", "1c", 0.5, 0.5, 0], ["Pt", "2e", 0, 0.5, 0.5], ["Pt", "2h", 0.5, 0.5, 0.3342], ["Pt", "4i", 0, 0.5, 0.169], ["Zn", "1a", 0, 0, 0]], "relaxed_in": "r²SCAN", "starting_structure": "a calculated one from the Alexandria database"}, "values": {"plasma_frequency_eV": 3.64, "rms_fermi_velocity_1e5_m_per_s": 3.72, "resistivity_times_mean_free_path_1e-16_ohm_m2": 15.5, "lowest_plasma_frequency_eV": 3.58, "highest_plasma_frequency_eV": 3.67, "resistivity_times_mean_free_path_along_best_axis_1e-16_ohm_m2": 14.9, "resistivity_times_mean_free_path_along_worst_axis_1e-16_ohm_m2": 17.0}, "ground_state": {"method": "r²SCAN", "program": "dft", "energy_above_hull_meV_per_atom": 0, "magnetic_order": "none"}, "notes_on_the_results": {"notes": ["The plasma frequency is 3.67 eV in the ab plane and 3.58 along c, with a root mean square of 3.64. On their own k-mesh, these sums have 0.55 states per eV and atom at the Fermi level.", "The resistivity times λ is 14.9 × 10⁻¹⁶ Ω m² in the ab plane and 17.0 along c, with a harmonic mean of 15.5."]}, "run_times": {"this_property": ["r²SCAN single point with band energies (12 atoms, 256 k-points, bands at 56 k-points): 22 s on 4 vCPUs (AMD EPYC).", "r²SCAN single point with band energies, 6 runs (12 atoms, 256 k-points): from 11 s (bands at 126 k-points) to 25 s (bands at 760 k-points) on 16 vCPUs (AMD EPYC), summing to 1.9 min.", "BoltzTraP2, band interpolation and Boltzmann transport, 4 runs (12 atoms, 9 bands): from 3 s (56 irreducible k-points) to 8 s (760 irreducible k-points) on 4 vCPUs (AMD EPYC), summing to 19 s.", "Together these used 33 vCPU-minutes."]}}